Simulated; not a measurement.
{"formula": "Pd6In3Ga", "space_group": "P2_1/m", "property": "plasma frequency and Fermi velocity", "method": {"name": "r²SCAN", "program": "The DFT code and BoltzTraP2 26.3.1", "known_error": "In our tests on 28 metals, its plasma frequencies missed the measured ones by 13% in the median and were mostly too high, most of all in the magnets Fe and FeSn, at 1.7 and 2.6 times the measured."}, "notes": ["The sums over the Fermi surface are at 300 K, without spin–orbit coupling. The plasma frequency is Drude's, unscreened. All electrons are taken to have one mean free path λ, which isn't calculated. Correlations that make electrons heavier are left out."], "caution": "Some of these results are doubtful; see the notes after them.", "structure": {"cell": {"a": 7.705, "b": 4.579, "c": 9.823, "beta": 109.37}, "sites": [["Pd", "2e", 0.0387, 0.25, 0.4193], ["Pd", "2e", 0.2694, 0.25, 0.0059], ["Pd", "2e", 0.351, 0.25, 0.321], ["Pd", "2e", 0.4306, 0.25, 0.6347], ["Pd", "2e", 0.6477, 0.25, 0.1849], ["Pd", "2e", 0.8256, 0.25, 0.8214], ["In", "2e", 0.1305, 0.25, 0.7123], ["In", "2e", 0.7139, 0.25, 0.5125], ["In", "2e", 0.9758, 0.25, 0.1172], ["Ga", "2e", 0.5473, 0.25, 0.9056]], "relaxed_in": "r²SCAN", "starting_structure": "a calculated one from the Alexandria database"}, "values": {"plasma_frequency_eV": 5.21, "rms_fermi_velocity_1e5_m_per_s": 6.78, "resistivity_times_mean_free_path_1e-16_ohm_m2": 12.9, "lowest_plasma_frequency_eV": 4.56, "highest_plasma_frequency_eV": 5.96, "resistivity_times_mean_free_path_along_best_axis_1e-16_ohm_m2": 10.2, "resistivity_times_mean_free_path_along_worst_axis_1e-16_ohm_m2": 16.5}, "ground_state": {"method": "r²SCAN", "program": "dft", "energy_above_hull_meV_per_atom": 50, "magnetic_order": "none"}, "notes_on_the_results": {"notes": ["The plasma frequency is 5.96 eV along b, 4.99 at 18° from [101] and 4.56 at 3° from [10−1], with a root mean square of 5.21. On their own k-mesh, these sums have 0.37 states per eV and atom at the Fermi level.", "The resistivity times λ is 10.2 × 10⁻¹⁶ Ω m² along b, 13.5 at 20° from the normal to the bc plane and 16.5 at 20° from c, with a harmonic mean of 12.9.", "A check of the slopes at some points suggests that the interpolation makes the plasma frequency about 3% too low."]}, "run_times": {"this_property": ["r²SCAN single point with band energies, 34 runs (20 atoms, 140 k-points): from 35 s (bands at 74 k-points) to 2.5 min (bands at 587 k-points) on 16 vCPUs (Intel Xeon), summing to 54 min.", "BoltzTraP2, band interpolation and Boltzmann transport, 4 runs (20 atoms): from 6 s (10 bands, 74 irreducible k-points) to 17 s (12 bands, 1,310 irreducible k-points) on 4 vCPUs (AMD EPYC), summing to 40 s.", "BoltzTraP2, band interpolation and Boltzmann transport, 2 runs (20 atoms, 12 bands): 39 s (3,596 irreducible k-points) and 4.4 min (9,984 irreducible k-points) on 32 vCPUs (AMD EPYC).", "Together these used 17 vCPU-hours."]}}